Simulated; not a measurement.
{"formula": "RbYCuBr6", "space_group": "P1", "property": "refractive index and optical absorption", "method": {"name": "r²SCAN+rVV10 by independent particles, moved to HSE06's gap, without excitons, local fields, phonons or spin–orbit coupling", "program": "dft", "known_error": "We have no test on magnets, and in our tests on 54 other crystals with direct gaps over 1.2 eV, it missed the refractive index measured below the gap by 3% on average."}, "notes": ["The onsets share the error of HSE06's gap. In our tests on 44 magnetic insulators of 3d metals, HSE06 missed the measured gap, mostly an edge of absorption, by 0.7 eV on average, and was usually too wide.", "The remaining notes are on the crystal's structure and ground state.", "Without a U, the gap in r²SCAN+rVV10 of a compound with moments on an open d shell can be several times too narrow.", "r²SCAN+rVV10 can choose the wrong magnetic order, or give one to a crystal that really has none."], "caution": "Some of these results are doubtful; see the notes after them.", "structure": {"cell": {"a": 6.728, "b": 6.791, "c": 7.277, "alpha": 93.52, "beta": 96.54, "gamma": 111.75}, "sites": [["Rb", "1a", 0, 0, 0], ["Y", "1a", 0.3838, 0.6506, 0.5074], ["Cu", "1a", 0.759, 0.3264, 0.4588], ["Br", "1a", 0.0305, 0.5836, 0.2431], ["Br", "1a", 0.0755, 0.3108, 0.6515], ["Br", "1a", 0.4285, 0.9514, 0.7843], ["Br", "1a", 0.4615, 0.3573, 0.2546], ["Br", "1a", 0.6629, 0.9593, 0.3155], ["Br", "1a", 0.7071, 0.5502, 0.7122]], "relaxed_in": "r²SCAN+rVV10", "starting_structure": "a calculated one from the Alexandria database"}, "values": {"refractive_index_at_long_wavelengths": 1.86, "electronic_permittivity": 3.44, "refractive_index_at_589_nm": 2.04, "refractive_index_at_589_nm_by_polarisation": {"at 29° from c": 1.89, "at 53° from b": 2.03, "at 23° from a": 2.18}, "birefringence_at_long_wavelengths": 0.148, "birefringence_at_589_nm": 0.282, "abbe_number": null, "onset_of_direct_absorption_at_1_per_μm_eV": 2.25, "onset_above_band_gap_eV": 0.1, "onset_of_direct_absorption_at_10_per_μm_eV": 2.56, "direct_absorption_at_589_nm_per_μm": 0, "efficiency_of_an_ideal_solar_cell_0.5_μm_thick_by_direct_absorption_percent": 15.5}, "ground_state": {"method": "r²SCAN+rVV10", "program": "dft", "energy_above_hull_meV_per_atom": 56, "magnetic_order": "antiferromagnetic"}, "notes_on_the_results": {"notes": ["Every transition is moved up by 1.24 eV, which makes the least direct gap 2.25 eV, as in HSE06. The band gap in HSE06 is 2.15 eV, and without phonons nothing is absorbed between the two.", "The transition across r²SCAN+rVV10's least direct gap is weak: its Kane energy 2|p|²/m is 0.02 eV, as a mean over polarisations. No transition at that point up to 3.0 eV higher has a mean Kane energy of 1 eV.", "Up to 9 eV, the mean ε₂, smoothed by 0.1 eV, has peaks of 1.2 at 3.0 eV, 1.7 at 5.0 eV, 2.9 at 6.7 eV and 4.7 at 8.6 eV.", "The mean index rises by 0.2701 from 656 to 486 nm, for an Abbe number of 3.8, which doesn't count, since the crystal absorbs at or near those wavelengths.", "Sunlight (AM1.5G) offers 11.5 mA/cm² above the band gap of 2.15 eV, of which a film 500 nm thick on a mirror, with no reflection at its front, absorbs 9.1 by direct transitions. With only the radiative loss of a perfect absorber with that gap, a film's efficiency would be 15.5%. That is as uncertain as the absorption near the edge.", "The shift exceeds the gap that it corrects, so the strength of the absorption near the edge is uncertain. Where that absorption is strong, the index is uncertain too, even at long wavelengths. In a magnet one shift for all transitions is crude, and those within an ion's own shell, which colour many such crystals, are missing."]}, "run_times": {"this_property": ["HSE06 single point with band energies (18 atoms, 18 k-points, bands at 7 k-points, spin-polarised): 75 s on 32 vCPUs (Intel Xeon).", "r²SCAN+rVV10 single point with independent-particle optics (18 atoms, 72 k-points, 196 bands, k·p interpolation between the k-points, spin-polarised): 4.6 min on 16 vCPUs (Intel Xeon).", "r²SCAN+rVV10 single point with independent-particle optics (18 atoms, 72 k-points, 1 k-point for the optics, 40 empty bands, spin-polarised): 78 s on 16 vCPUs (AMD EPYC).", "Together these used 2.2 vCPU-hours."]}}